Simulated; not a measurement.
{"formula": "AgInSe2", "space_group": "I-42d", "property": "point defect", "of": {"defect": "Mg on In's site"}, "method": {"name": "HSE06 supercell at one k-point, with the atoms held where r²SCAN+rVV10 left them after a search in PBEsol, and corrected for its size", "program": "VASP 6.6.1, with our DFT code for the band gap and the permittivities, and pydefect 0.10.1 for the correction", "known_error": "Only two deep acceptors' levels were checked, which were 0.06 and 0.13 eV deeper than measured."}, "notes": ["Charges from +1 to −1 were calculated, in a supercell of 48 atoms whose images lie 11.3 Å apart. There, at one mean-value k-point, away from Γ, VASP relaxed eight defect structures with PBEsol, and then, with r²SCAN+rVV10, the best at each charge that the defect held. A relaxation stops, often at its first step in the second functional, once it is predicted to gain under 4 meV more in the first or 8 meV in the second, and that gain is counted. One that runs out of steps may have up to 50 meV left. The size correction (after Kumagai and Oba) uses a static permittivity of 10.5 to 11.1 by axis, from our DFT code's perturbation theory with r²SCAN. That functional gives this crystal a direct gap of only 0.41 eV, so the permittivity is a rough one, from a coarse k-mesh that avoids the points of high symmetry.", "Only the nearest neighbours are listed, so longer bonds may be left out.", "A shallow level's depth isn't the hybrid's own, since the model takes its mass and permittivity from the study in r²SCAN.", "The remaining notes are on the crystal's structure and ground state.", "r²SCAN+rVV10 puts Cu's and Ag's filled d levels too high, so such a compound's gap is typically 0.6 to 1.1 eV too narrow, and can close."], "caution": "Some of these results are doubtful; see the notes after them.", "values": {"host_band_gap_eV": 0.93, "stable_charges": [0, -1], "transition_levels": [{"charges": "0/-1", "above_valence_band_eV": 0.05, "below_conduction_band_eV": 0.88, "kind": "shallow acceptor"}]}, "structure": {"cell": {"a": 6.117, "c": 11.803}, "sites": [["Ag", "4a", 0, 0, 0], ["In", "4b", 0, 0, 0.5], ["Se", "8d", 0.2555, 0.25, 0.125]], "relaxed_in": "r²SCAN+rVV10", "starting_structure": "a measured one from the Crystallography Open Database"}, "ground_state": {"method": "r²SCAN+rVV10", "program": "our DFT code", "energy_above_hull_meV_per_atom": 0, "magnetic_order": "none"}, "notes_on_the_results": {"notes": ["VASP then ran HSE06 on two of the defect's structures and on the perfect cell, with the atoms held. Those are the states that were stable in r²SCAN or might become so, and the hybrid hasn't tested any other charge. The valence-band top is the perfect cell's highest level, moved by r²SCAN's step from its k-point to the true top, and the gap of 0.9 eV is HSE06's by our DFT code.", "As the Fermi level rises through the gap, the defect's charge goes from 0 to −1. (0/−1) is shallow: no deeper state of its hole was found, and a hydrogen-like model with a calculated band mass of 0.39 free-electron masses binds it by roughly 0.047 eV. No positive state was found to be stable in the gap.", "Counting from the valence-band top, the study from r²SCAN+rVV10's energies, in the same gap, has (0/−1) shallow, about 0.047 eV from the valence-band top by a hydrogen-like model.", "At a charge of −1, it has 4 Se at 2.54 Å, where In had 4 Se at 2.60 Å.", "In HSE06 some of the charge is in a band at a charge of 0, so that state is left out.", "These further numbers aren't settled. A state at a charge of 0 isn't counted, since some of the charge is in a band. If it is counted, then by HSE06's own states, at 0 and −1, (0/−1) lies 0.04 eV above the valence-band top. The energy of so spread a hole depends on the cell. At its one k-point, the perfect crystal's highest filled level lies 0.23 eV below the valence-band top, and the hole gains up to 0.10 eV by exchange with itself."]}, "run_times": {"this_property": ["Our DFT code, r²SCAN single point, 2 runs (8 atoms): 8 s (75 k-points) and 14 s (200 k-points) on 4 vCPUs.", "Our DFT code, r²SCAN single point with band energies, 3 runs (8 atoms, 5×5×5 k-mesh): from 10 s (bands at 3 k-points) to 20 s (bands at 70 k-points) on 4 vCPUs (AMD EPYC), summing to 40 s.", "Our DFT code, HSE06 single point, 2 runs (8 atoms, 75 k-points): 35 to 37 s each on 16 vCPUs (AMD EPYC).", "Our DFT code, r²SCAN DFPT permittivity and Born charges with their ground state (8 atoms, 75 k-points): 2.3 min on 16 vCPUs (AMD EPYC).", "Our DFT code, r²SCAN DFPT Γ-point phonons with their ground state (8 atoms, 75 k-points): 11 min on 16 vCPUs (AMD EPYC).", "pydefect, finite-size charge corrections, 8 runs: 2 to 3 s each on 4 vCPUs (AMD EPYC), summing to 20 s.", "Its runs, timed or not, include those on the perfect crystal, and the semilocal search for the defect's structures."]}}